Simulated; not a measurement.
{"series": "Nb on Ga's site in different crystals, at a charge of +2, as a scatterer of heat", "what_changes": "the host, in order of its own conductivity", "about": "These values are gathered from the members' own records, and the series may have further members that aren't given here. A pair of members is compared in the methods that have both. The methods disagree on it if two put it in opposite orders, each by more than any stated margin, and it's otherwise too close to tell if one is within that margin. Signs are counted likewise. A percentage is null where the mean size is within the margin. Agreement between methods doesn't show that they're right.", "quantities": [{"quantity": "the thermal resistivity that 1e20 defects per cm³ add at 300 K, in m K/kW", "methods_and_checks": ["Each value is from VASP's force constants in that method, our T-matrix for one defect, and phono3py's Boltzmann equation, with our own sum over the three lowest branches. HSE06 and PBEsol take part of their force constants from r²SCAN, so the three aren't independent. Scattering by free carriers is left out, and for dopants that give them the measured added resistivity is typically four times r²SCAN's. For other impurities r²SCAN's is typically off by a factor of 1.6, either way. Both missed our pass mark of 1.5. Defects nearly always lower the conductivity, so the tally of signs says little here."], "members": [{"member": "β-Ga2O3", "note": "It's at 4i (0.3412, 0, 0.1853).", "r²SCAN": 11.9, "HSE06": 12.2, "PBEsol": 13.6}, {"member": "ordered InGaZnO4", "r²SCAN": 4.77, "HSE06": 4.46, "PBEsol": 4.78}, {"member": "GaN", "r²SCAN": 2.4, "HSE06": 2.35, "PBEsol": 2.6}], "agreement": {"all methods": {"on_each_member's_sign": {"agree": 3, "disagree": 0}, "on_each_pair's_order": {"agree": 3, "disagree": 0}}, "HSE06 against r²SCAN": {"on_each_member's_sign": {"agree": 3, "disagree": 0}, "on_each_pair's_order": {"agree": 3, "disagree": 0}, "mean_difference": -0.02, "mean_absolute_difference_as_percent_of_the_mean_size": 3.5, "mean_absolute_difference_in_changes_between_members_as_percent_of_their_mean_size": 6.4}, "PBEsol against r²SCAN": {"on_each_member's_sign": {"agree": 3, "disagree": 0}, "on_each_pair's_order": {"agree": 3, "disagree": 0}, "mean_difference": 0.637, "mean_absolute_difference_as_percent_of_the_mean_size": 10.0, "mean_absolute_difference_in_changes_between_members_as_percent_of_their_mean_size": 17.8}}}, {"quantity": "the fall in the conductivity, as a mean over directions, at 300 K with 1e20 defects per cm³, in per cent", "methods_and_checks": ["Each value is from VASP's force constants in that method, our T-matrix for one defect, and phono3py's Boltzmann equation, with our own sum over the three lowest branches. HSE06 and PBEsol take part of their force constants from r²SCAN, so the three aren't independent. Scattering by free carriers is left out, and for dopants that give them the measured added resistivity is typically four times r²SCAN's. For other impurities r²SCAN's is typically off by a factor of 1.6, either way. Both missed our pass mark of 1.5. Defects nearly always lower the conductivity, so the tally of signs says little here."], "members": [{"member": "β-Ga2O3", "note": "It's at 4i (0.3412, 0, 0.1853).", "r²SCAN": 18.5, "HSE06": 16.7, "PBEsol": 18.9}, {"member": "ordered InGaZnO4", "r²SCAN": 10.5, "HSE06": 10.2, "PBEsol": 10.0}, {"member": "GaN", "r²SCAN": 36.2, "HSE06": 35.5, "PBEsol": 36.5}], "agreement": {"margin": 1.0, "all methods": {"on_each_member's_sign": {"agree": 3, "disagree": 0}, "on_each_pair's_order": {"agree": 3, "disagree": 0}}, "HSE06 against r²SCAN": {"on_each_member's_sign": {"agree": 3, "disagree": 0}, "on_each_pair's_order": {"agree": 3, "disagree": 0}, "mean_difference": -0.933, "mean_absolute_difference_as_percent_of_the_mean_size": 4.3, "mean_absolute_difference_in_changes_between_members_as_percent_of_their_mean_size": 5.8}, "PBEsol against r²SCAN": {"on_each_member's_sign": {"agree": 3, "disagree": 0}, "on_each_pair's_order": {"agree": 3, "disagree": 0}, "mean_difference": 0.0667, "mean_absolute_difference_as_percent_of_the_mean_size": 1.8, "mean_absolute_difference_in_changes_between_members_as_percent_of_their_mean_size": 3.5}}}, {"quantity": "the guest's mean stiffness against being moved alone, as a change in per cent from that of the atom that it replaces", "methods_and_checks": ["Each value is from VASP's force constants in that method, our T-matrix for one defect, and phono3py's Boltzmann equation, with our own sum over the three lowest branches. HSE06 and PBEsol take part of their force constants from r²SCAN, so the three aren't independent. Scattering by free carriers is left out, and for dopants that give them the measured added resistivity is typically four times r²SCAN's. For other impurities r²SCAN's is typically off by a factor of 1.6, either way. Both missed our pass mark of 1.5."], "members": [{"member": "β-Ga2O3", "note": "It's at 4i (0.3412, 0, 0.1853).", "r²SCAN": 70.0, "HSE06": 81.0, "PBEsol": 77.0}, {"member": "ordered InGaZnO4", "r²SCAN": 89.0, "HSE06": 103.0, "PBEsol": 99.0}, {"member": "GaN", "r²SCAN": 81.0, "HSE06": 88.0, "PBEsol": 85.0}], "agreement": {"margin": 2.0, "all methods": {"on_each_member's_sign": {"agree": 3, "disagree": 0}, "on_each_pair's_order": {"agree": 3, "disagree": 0}}, "HSE06 against r²SCAN": {"on_each_member's_sign": {"agree": 3, "disagree": 0}, "on_each_pair's_order": {"agree": 3, "disagree": 0}, "mean_difference": 10.7, "mean_absolute_difference_as_percent_of_the_mean_size": 13.3, "mean_absolute_difference_in_changes_between_members_as_percent_of_their_mean_size": 36.8}, "PBEsol against r²SCAN": {"on_each_member's_sign": {"agree": 3, "disagree": 0}, "on_each_pair's_order": {"agree": 3, "disagree": 0}, "mean_difference": 7.0, "mean_absolute_difference_as_percent_of_the_mean_size": 8.8, "mean_absolute_difference_in_changes_between_members_as_percent_of_their_mean_size": 31.6}}}]}